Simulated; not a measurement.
{"title": "On fluorinated monoclinic HfO₂(-111), with 18.3 F per nm², PCl₃ hands one Cl to one Hf atom, and leaves with one of the surface's halogen atoms", "sort": "barrier of a ligand exchange", "process": "A model of a step in thermal atomic layer etching. Materials and reagents are varied systematically, so this pair needn't be a known or workable etch.", "equation": "F* + PCl₃ → Cl* + PFCl₂", "notation": "A star marks what is bound to the surface. Each gas is the one written molecule, though some would condense or form dimers, as those of Al and Ga do strongly.", "surface": "fluorinated monoclinic HfO₂(-111), with 18.3 F per nm². The reacting atom is one of the top Hf atoms, chosen for its bonds to F. It starts with 5 F and 3 O as neighbours, of which 1 F is terminal. Only paths that hand the ligand to that atom were searched.", "series": [{"series": "On fluorides and fluorinated surfaces, PCl₃ hands one Cl to a metal atom, and leaves with one of the surface's halogen atoms", "what_changes": "the surface", "here": "fluorinated monoclinic HfO₂(-111), with 18.3 F per nm²"}, {"series": "On fluorinated monoclinic HfO₂(-111), with 18.3 F per nm², a reagent hands one Cl to one Hf atom, and leaves with one of the surface's halogen atoms", "what_changes": "the reagent", "here": "PCl₃"}, {"series": "On fluorinated monoclinic HfO₂(-111), with 18.3 F per nm², MCl₃ hands one Cl to one Hf atom, and leaves with one of the surface's halogen atoms", "what_changes": "the central atom M", "here": "P"}], "method": {"slab": "The slab was cut from the bulk crystal, with 3 trilayers, of which the lowest is held. Some of the top layer's O were each exchanged for two F, at places that were sought with the learned potential PET-MAD and ranked in r²SCAN+rVV10. That layer is an oxyfluoride, with about a quarter of the F below the surface. Its back has the same ending, which is held too. For this record DFT relaxed all but the 48 held atoms of the slab's 132 (Hf₃₆O₄₈F₄₈), in a periodic cell of 11.87 by 12.09 Å at 114° (1.31 nm²) that is 27.5 Å high.", "dft": "Plane-wave PAW DFT, with a cutoff of 570 eV (around which the plane waves fade out), the Γ point alone, Gaussian smearing of 0.02 eV and a dipole correction. Each gas is one molecule in a box, at the same cutoff. Structures were converged on r²SCAN+rVV10's own forces, to 0.03 eV/Å unless a doubt says otherwise, by our optimiser, in which a learned potential only chooses the next point. Each energy is then a single point with a search for lower electronic states, magnetic ones included. The values in HSE06-D3(BJ), rev-vdW-DF2, RPBE and ωB97M-V are such single points on r²SCAN+rVV10's structures, and not those methods' own minima or saddles. RPBE has no dispersion term, so can put a state that dispersion binds, as it does a large adsorbed molecule, far too high.", "search": "Paths were searched with the potential PET-MAD (PET-MAD-S 1.6, learned from r²SCAN without spin), with D3(BJ) added. From 45 choices of reacting atoms it relaxed 229 poses with the bonds half made, tried to climb from 36 of them to saddles, and drove the bonds from 20 other starts, and found 36 paths, repeats included. The choices were of these sorts: P goes to a terminal F of the same Hf atom; P goes to a terminal F that isn't bonded to that Hf atom; P goes to a bridging F of the same Hf atom; P goes to a bridging F that isn't bonded to that Hf atom. 4 of the lowest paths were then tried in DFT. The record gives one that runs downhill from the gas if there is one, and otherwise the lowest, preferring those without side reactions. Each saddle has a negative curvature in DFT, and was followed down on both sides. A lower path, or another reaction altogether, may exist. Any barrier between the gas and the path's start wasn't searched for in DFT. Where a path's products lie above its saddle, it was ranked mostly by their energy in the potential. The potential also searched for deeper bound states, from about 30 starts in which the ligand had already passed. In r²SCAN+rVV10, none had a rise to the products over 0.1 eV above the path's largest.", "zero_point_terms": "They are harmonic, from the vibrations of 6 atoms at and around the reacting bonds, with all the others held.", "warnings": "The optimiser's points go through the program's interface for dynamics, which can warn of a trajectory's energy whenever the search jumps to an unrelated structure. A real change of electronic state at a given structure shows against its single point, and is then listed as a doubt."}, "known_errors": ["This sort missed our check against the temperatures at which chlorosilanes begin to exchange Cl for F on fluoride powders, which tests only an order. Over 14 cases, the path's highest point over the free reagent in r²SCAN+rVV10 put 16 of 22 like pairs (73%) in the measured order, where the mark was 75% and chance gives 50%. No other reagent or sort of surface was tested. Si(CH₃)₄, which doesn't react, lay above SiCl₄ on 5 of the 5 fluorides that have both values, where the mark was 5 of 6. No single step's measured barrier was found.", "A search with twice the effort and another seed led DFT to a highest saddle or a product over 0.1 eV lower in 8 of 28 repeated cases (by up to 1.19 eV), and to another sort of outcome in 3. On bare oxides alone, it found a lower one in 4 of 7. A finer k-mesh changed 14 cases' energies by 0.003 eV on average (0.4% of their mean size), and by at most 0.01.", "Molecules and crystals passed our check of the changes between like cases, against measured or tabulated enthalpies, which include the vibrations that these energies lack. r²SCAN+rVV10's mean errors, with their shares of the enthalpies' mean size, were 0.17 eV (5%) for 19 sublimations of halides, 0.10 eV (9%) for 13 gaseous dimers and adducts, 0.31 eV (33%) for 9 gas reactions that each exchange two to four F for Cl (half of it from InF₃ alone) and 0.33 eV (35%) for 4 reactions that form gaseous acetylacetonates. In the first two groups its values mostly lie above the enthalpies. On r²SCAN+rVV10's structures the four shares were 4, 8, 50 and 52% in HSE06-D3(BJ); 11, 10, 39 and 46% in rev-vdW-DF2; 43, 42, 41 and 53% in RPBE; 4, 5, 35 and 24% in ωB97M-V.", "Energies are electronic ones, extrapolated to no smearing, with no zero-point, thermal or entropy terms and no spin–orbit coupling. They hold for this slab and coverage, and the slab's size wasn't varied for this case."], "doubts": ["Some of these results are doubtful; see the notes after them."], "reacting_bonds": {"site_and_mechanism": "P goes to a terminal F of the same Hf atom", "bonds_to_form": ["Cl134–Hf112", "P133–F131"], "bonds_to_break": ["P133–Cl134"], "bonds_free_to_break_or_stay": ["F131–Hf112"]}, "outcome": "One saddle was found on the path.", "values": [{"quantity": "barrier", "definition": "The energy of the saddle less that of the adsorbed complex. The path itself starts 0.11 eV above the latter, and no barrier between those two was calculated.", "eV": {"r²SCAN+rVV10": 1.51, "HSE06-D3(BJ)": 1.68, "rev-vdW-DF2": 1.33, "RPBE": 1.4, "ωB97M-V": 1.56}, "agreement": "The slab's 4 methods with dispersion span 0.35 eV, or 23% of r²SCAN+rVV10's value.", "zero_point_term_to_add_eV": {"r²SCAN+rVV10": -0.02}}, {"quantity": "saddle's energy from the gas", "definition": "The energy of the saddle less that of the reactants apart. It's negative where the saddle lies below the gas's level.", "eV": {"r²SCAN+rVV10": 0.96, "HSE06-D3(BJ)": 1.02, "rev-vdW-DF2": 0.99, "RPBE": 2.01, "ωB97M-V": 0.98}, "agreement": "The slab's 4 methods with dispersion agree on the sign, and span 0.06 eV, or 6% of r²SCAN+rVV10's value. RPBE, without dispersion, has the same sign as r²SCAN+rVV10.", "zero_point_term_to_add_eV": {"r²SCAN+rVV10": 0.01}}, {"quantity": "reverse barrier", "definition": "The energy of the saddle less that of the path's end.", "eV": {"r²SCAN+rVV10": 0.82, "HSE06-D3(BJ)": 0.95, "rev-vdW-DF2": 0.64, "RPBE": 0.49, "ωB97M-V": 1.0}, "agreement": "The slab's 4 methods with dispersion span 0.36 eV, or 44% of r²SCAN+rVV10's value.", "zero_point_term_to_add_eV": {"r²SCAN+rVV10": -0.02}}, {"quantity": "largest rise", "definition": "Each method's own largest rise from one state to a later one, between the reactants and the products, among the states that it calculated. In r²SCAN+rVV10 it's from the adsorbed complex to the products apart.", "eV": {"r²SCAN+rVV10": 1.54, "HSE06-D3(BJ)": 1.68, "rev-vdW-DF2": 1.35, "RPBE": 2.01, "ωB97M-V": 1.56}, "agreement": "The slab's 4 methods with dispersion span 0.33 eV, or 21% of r²SCAN+rVV10's value.", "zero_point_term_to_add_eV": {"r²SCAN+rVV10": -0.02}}, {"quantity": "adsorption energy", "definition": "The energy of the adsorbed complex less that of the reactants apart. It's negative where the gas binds, before it reacts. Only places near the reacting sites were searched.", "eV": {"r²SCAN+rVV10": -0.56, "HSE06-D3(BJ)": -0.67, "rev-vdW-DF2": -0.34, "RPBE": 0.61, "ωB97M-V": -0.58}, "agreement": "The slab's 4 methods with dispersion agree on the sign, and span 0.33 eV, or 59% of r²SCAN+rVV10's value. RPBE, without dispersion, has the opposite sign to r²SCAN+rVV10.", "zero_point_term_to_add_eV": {"r²SCAN+rVV10": 0.03}}, {"quantity": "reaction energy", "definition": "The energy of the products apart less that of the reactants apart. It's negative where the step releases energy. The surface after was relaxed from this path's end, and may not be in its lowest form.", "eV": {"r²SCAN+rVV10": 0.98, "HSE06-D3(BJ)": 0.87, "rev-vdW-DF2": 1.01, "RPBE": 1.35, "ωB97M-V": 0.87}, "agreement": "The slab's 4 methods with dispersion agree on the sign, and span 0.14 eV, or 14% of r²SCAN+rVV10's value. RPBE, without dispersion, has the same sign as r²SCAN+rVV10.", "zero_point_term_to_add_eV": {"r²SCAN+rVV10": 0.01}}, {"quantity": "reaction energy before anything leaves", "definition": "The energy of the path's end less that of the reactants apart.", "eV": {"r²SCAN+rVV10": 0.14, "HSE06-D3(BJ)": 0.07, "rev-vdW-DF2": 0.35, "RPBE": 1.51, "ωB97M-V": -0.02}, "agreement": "The slab's 4 methods with dispersion lie on both sides of zero, and span 0.37 eV, at least twice the size of r²SCAN+rVV10's value. RPBE, without dispersion, has the same sign as r²SCAN+rVV10.", "zero_point_term_to_add_eV": {"r²SCAN+rVV10": 0.03}}, {"quantity": "desorption energy of what leaves", "definition": "The energy of the products apart less that of the path's end. It includes the surface's relaxation afterwards, and no barrier to it was searched for.", "eV": {"r²SCAN+rVV10": 0.85, "HSE06-D3(BJ)": 0.8, "rev-vdW-DF2": 0.66, "RPBE": -0.17, "ωB97M-V": 0.89}, "agreement": "The slab's 4 methods with dispersion agree on the sign, and span 0.23 eV, or 27% of r²SCAN+rVV10's value. RPBE, without dispersion, has the opposite sign to r²SCAN+rVV10.", "zero_point_term_to_add_eV": {"r²SCAN+rVV10": -0.02}}, {"quantity": "reaction energy once the surface has settled", "definition": "The same equation's energy, with the surface after in the lowest form that a separate search found for the ligand on that atom. It was relaxed by DFT, at a cutoff of 570 eV throughout, and no path to it was calculated. This record's doubts don't cover that form.", "eV": {"r²SCAN+rVV10": 0.12, "rev-vdW-DF2": 0.17, "RPBE": 0.33, "HSE06-D3(BJ)": 0.05, "ωB97M-V": 0.03}, "agreement": "The slab's 4 methods with dispersion agree on the sign, and span 0.14 eV, or 117% of r²SCAN+rVV10's value. RPBE, without dispersion, has the same sign as r²SCAN+rVV10."}], "rate_constants": {"about": "log₁₀ of rates in s⁻¹ over one saddle at one site, by harmonic transition-state theory. Each takes its method's energies, and r²SCAN+rVV10's quantum vibrations of the atoms that the zero-point terms cover, with those under 50 cm⁻¹ raised to that. The spread is that of the methods with dispersion. It isn't the whole error, since tunnelling, other paths, anharmonic motion and the other atoms' entropy are left out. None is given where a barrier is too low for the theory, or from a molecule that the method binds by under 3kT. They haven't been checked against measurements, and aren't rates of growth or etching.", "tables": [{"of": "From the gas over the saddle. It's for a free site and an ideal gas at 1 Torr, and holds while adsorbed molecules mostly desorb again. None is given where they would mostly fill the site.", "rates": [{"celsius": 150, "log10_per_second": {"r²SCAN+rVV10": -11.6, "HSE06-D3(BJ)": -12.3, "rev-vdW-DF2": -12.0, "RPBE": -24.1, "ωB97M-V": -11.9}, "spread_in_decades": 0.7}, {"celsius": 250, "log10_per_second": {"r²SCAN+rVV10": -9.3, "HSE06-D3(BJ)": -9.9, "rev-vdW-DF2": -9.6, "RPBE": -19.4, "ωB97M-V": -9.5}, "spread_in_decades": 0.6}, {"celsius": 350, "log10_per_second": {"r²SCAN+rVV10": -7.7, "HSE06-D3(BJ)": -8.2, "rev-vdW-DF2": -7.9, "RPBE": -16.2, "ωB97M-V": -7.9}, "spread_in_decades": 0.5}]}, {"of": "From the adsorbed complex over the saddle. The molecule can desorb instead, so this doesn't rank gases by how readily they react.", "rates": [{"celsius": 150, "log10_per_second": {"r²SCAN+rVV10": -5.8, "HSE06-D3(BJ)": -7.8, "rev-vdW-DF2": -3.6, "RPBE": null, "ωB97M-V": -6.4}, "spread_in_decades": 4.2}, {"celsius": 250, "log10_per_second": {"r²SCAN+rVV10": -2.4, "HSE06-D3(BJ)": -4.0, "rev-vdW-DF2": -0.6, "RPBE": null, "ωB97M-V": -2.9}, "spread_in_decades": 3.4}, {"celsius": 350, "log10_per_second": {"r²SCAN+rVV10": -0.1, "HSE06-D3(BJ)": -1.4, "rev-vdW-DF2": 1.4, "RPBE": null, "ωB97M-V": -0.5}, "spread_in_decades": 2.8}]}, {"of": "Backwards from the path's end over the saddle. The molecule can desorb instead, so this doesn't rank gases by how readily they react.", "rates": [{"celsius": 150, "log10_per_second": {"r²SCAN+rVV10": 2.9, "HSE06-D3(BJ)": 1.4, "rev-vdW-DF2": 5.0, "RPBE": null, "ωB97M-V": 0.7}, "spread_in_decades": 4.3}, {"celsius": 250, "log10_per_second": {"r²SCAN+rVV10": 4.8, "HSE06-D3(BJ)": 3.5, "rev-vdW-DF2": 6.5, "RPBE": null, "ωB97M-V": 3.0}, "spread_in_decades": 3.5}, {"celsius": 350, "log10_per_second": {"r²SCAN+rVV10": 6.0, "HSE06-D3(BJ)": 5.0, "rev-vdW-DF2": 7.5, "RPBE": null, "ωB97M-V": 4.6}, "spread_in_decades": 2.9}]}]}, "states": {"about": "All of these are r²SCAN+rVV10's, unless a key names another method. An atom's number is its place in the cell, and a bonded neighbour is any atom within about 1.3 times the sum of the covalent radii, which at a saddle can be a mere contact. Energies count from the surface before the step, with any arriving gas far away. An imaginary wavenumber is from DFT's curvature along a direction that the optimiser's model gave, so its size is a lower limit. A slab's gap and edges are those of the whole thin slab at its k-points, surface states and underside included, so they aren't the material's own. Where a molecule has no bound empty level, its LUMO is a state of its box. The dipole is the whole cell's, and is positive where its positive end is on top.", "in_order": [{"state": "the surface before the step", "is": "a minimum", "lengths_Å": {"F131–Hf112": 1.89}, "bonded_neighbours_Å": {"Hf112": "F131 1.89, F102 2.18, F119 2.21, F122 2.32, F116 2.42, O109 2.02, O89 2.15, O86 2.17", "F131": "Hf112 1.89"}, "bader_charges_e": {"Hf112": 2.82, "F131": -0.67}, "gap_eV": {"r²SCAN+rVV10": 5.26, "HSE06-D3(BJ)": 6.45}, "band_edges_from_the_vacuum_eV": {"r²SCAN+rVV10": {"highest_filled": -9.73, "lowest_empty": -4.48}, "HSE06-D3(BJ)": {"highest_filled": -10.62, "lowest_empty": -4.17}}, "dipole_e_Å": 0.02}, {"state": "the arriving gas", "is": "a molecule of PCl₃", "lengths_Å": {"P133–Cl134": 2.06}, "bonded_neighbours_Å": {"P133": "Cl135 2.06, Cl134 2.06, Cl136 2.06", "Cl134": "P133 2.06"}, "bader_charges_e": {"P133": 1.64, "Cl134": -0.55}, "homo_lumo_gap_eV": {"r²SCAN+rVV10": 5.21, "HSE06-D3(BJ)": 6.04}}, {"state": "the adsorbed complex", "is": "a minimum off the path, the lowest that was found with the gas whole, which may lie at another site", "energy_eV": -0.56, "lengths_Å": {"P133–Cl134": 2.03, "P133–Hf104": 3.28, "P133–F127": 2.84}, "bonded_neighbours_Å": {"Hf104": "O109 1.96, O83 2.01, O91 2.25, F125 2.03, F117 2.06, F94 2.14, F101 2.36, P133 3.28", "F127": "Hf107 1.90", "P133": "Cl136 2.03, Cl135 2.03, Cl134 2.03, Hf104 3.28", "Cl134": "P133 2.03"}, "bader_charges_e": {"Hf104": 2.76, "F127": -0.69, "P133": 1.71, "Cl134": -0.54, "sum over the atoms from the gas": 0.1}, "gap_eV": {"r²SCAN+rVV10": 3.64, "HSE06-D3(BJ)": 4.48}, "dipole_e_Å": 0.23, "other_bonds_since_the_reactants": "Hf104–P133 formed"}, {"state": "the path's start", "is": "a minimum", "energy_eV": -0.45, "lengths_Å": {"Cl134–Hf112": 4.16, "P133–F131": 3.81, "P133–Cl134": 2.09, "F131–Hf112": 1.89}}, {"state": "the saddle", "is": "a saddle", "energy_eV": 0.96, "lengths_Å": {"Cl134–Hf112": 2.7, "P133–F131": 2.12, "P133–Cl134": 2.53, "F131–Hf112": 2.04}, "angles_deg": {"P133–Cl134–Hf112": 90, "F131–Hf112–Cl134": 67, "Cl134–P133–F131": 69, "Hf112–F131–P133": 125}, "imaginary_wavenumber_per_cm": 117, "bonded_neighbours_Å": {"Hf112": "O109 2.02, O89 2.21, O86 2.23, F131 2.04, F119 2.16, F122 2.23, F102 2.24, F116 2.50, Cl134 2.70", "F131": "Hf112 2.04, P133 2.12", "P133": "Cl135 2.04, Cl136 2.05, Cl134 2.53, F131 2.12", "Cl134": "P133 2.53, Hf112 2.70"}, "bader_charges_e": {"Hf112": 2.81, "F131": -0.71, "P133": 1.62, "Cl134": -0.53}, "gap_eV": {"r²SCAN+rVV10": 3.08, "HSE06-D3(BJ)": 3.91}, "dipole_e_Å": 0.45}, {"state": "the path's end", "is": "a minimum", "energy_eV": 0.14, "lengths_Å": {"Cl134–Hf112": 2.71, "P133–F131": 1.71, "P133–Cl134": 3.3, "F131–Hf112": 2.28}, "bonded_neighbours_Å": {"Hf112": "O109 2.03, O86 2.10, O89 2.11, F119 2.19, F122 2.20, F102 2.24, F131 2.28, F116 2.55, Cl134 2.71", "F131": "P133 1.71, Hf112 2.28", "P133": "F131 1.71, Cl136 2.01, Cl135 2.03", "Cl134": "Hf104 2.63, Hf112 2.71"}, "bader_charges_e": {"Hf112": 2.8, "F131": -0.81, "P133": 1.93, "Cl134": -0.64}, "gap_eV": {"r²SCAN+rVV10": 4.29, "HSE06-D3(BJ)": 5.22}, "dipole_e_Å": 0.54, "other_bonds_since_the_reactants": "Hf104–Cl134 formed, and Hf108–F126 parted"}, {"state": "the surface after the step", "is": "a minimum", "lengths_Å": {"Cl134–Hf112": 2.6}, "bonded_neighbours_Å": {"Hf112": "O109 2.02, O86 2.06, O89 2.08, F119 2.19, F122 2.24, F102 2.24, F116 2.46, Cl134 2.60", "Cl134": "Hf112 2.60, Hf104 2.71"}, "bader_charges_e": {"Hf112": 2.77, "Cl134": -0.63}, "gap_eV": {"r²SCAN+rVV10": 4.59, "HSE06-D3(BJ)": 5.66}, "band_edges_from_the_vacuum_eV": {"r²SCAN+rVV10": {"highest_filled": -9.01, "lowest_empty": -4.42}, "HSE06-D3(BJ)": {"highest_filled": -9.74, "lowest_empty": -4.08}}, "dipole_e_Å": 0.11, "other_bonds_since_the_reactants": "Hf104–Cl134 formed, and Hf108–F126 parted"}, {"state": "the leaving gas", "is": "a molecule of PCl₂F", "lengths_Å": {"P133–F131": 1.58}, "bonded_neighbours_Å": {"F131": "P133 1.58", "P133": "F131 1.58, Cl135 2.05, Cl136 2.05"}, "bader_charges_e": {"F131": -0.81, "P133": 1.94}, "homo_lumo_gap_eV": {"r²SCAN+rVV10": 5.47, "HSE06-D3(BJ)": 6.34}}]}, "structures": {"about": "Positions in Å of the reacting groups and the atoms that hold them, with the vacuum along +z. The minima and saddles are r²SCAN+rVV10's. The slab is periodic in its plane, so two bonded atoms may be printed a cell apart.", "the path's start": "Hf104 -1.82 -0.40 14.59; Hf112 -1.42 3.30 15.03; F131 -1.10 3.80 16.83; P133 -0.24 0.56 18.64; Cl134 -2.23 0.51 18.00; Cl135 0.00 -1.39 19.20; Cl136 -0.50 1.48 20.45", "the saddle": "Hf104 -1.83 -0.40 14.57; Hf112 -1.42 3.25 15.16; F131 -0.85 4.30 16.81; P133 -0.10 3.44 18.61; Cl134 -1.70 1.85 17.46; Cl135 -1.19 3.06 20.29; Cl136 0.22 5.42 19.04", "the path's end": "Hf104 -1.86 -0.31 14.70; Hf112 -1.46 3.19 14.98; F131 -1.03 4.15 17.00; P133 -0.25 3.75 18.46; Cl134 -1.56 1.20 16.82; Cl135 -1.95 3.45 19.53; Cl136 0.23 5.62 19.03"}, "notes_on_the_results": {"doubts": ["By the surface after the step, Hf108–F126 parted too. The equation doesn't show that, and the energies include it.", "Another proposed path, which might be lower, came to nothing in DFT. A fragment took another site first.", "This path leaves the surface 0.86 eV above its lowest form, so its reaction energy, and any rise to its products, overstate what the exchange has to cost."]}, "run_times": ["search for a molecule's low forms with the learned potential OrbMol-v2, 2 runs (4 atoms): 9 to 13 s each on 8 vCPUs (AMD EPYC, Intel Xeon).", "search for the step's paths with the learned potential PET-MAD and D3(BJ) (136 atoms): 6,149 s on 16 vCPUs (AMD EPYC).", "r²SCAN+rVV10 relaxation, with the learned potential PET-MAD choosing the steps, 11 runs (132 to 136 atoms): 49 to 187 s each on 16 vCPUs (AMD EPYC, AMD EPYC 9755, Intel Xeon 6975P-C).", "r²SCAN+rVV10 single point, with a search for lower electronic states, 14 runs (132 to 136 atoms): 105 to 331 s each on 16 vCPUs (AMD EPYC, Intel Xeon 6975P-C).", "r²SCAN+rVV10 relaxation of a molecule in the DFT code, with the learned potential PET-MAD choosing the steps, 3 runs (4 atoms): 21 to 38 s each on 8 vCPUs (AMD EPYC, Intel Xeon).", "r²SCAN+rVV10 single point of a molecule in the DFT code, with a search for lower electronic states, 5 runs (4 atoms): 28 to 61 s each on 8 vCPUs (AMD EPYC, AMD EPYC 9755, Intel Xeon).", "r²SCAN+rVV10 search for saddles and their ends in the DFT code, with the learned potential PET-MAD choosing the steps (136 atoms): 3,599 s on 16 vCPUs (AMD EPYC).", "rev-vdW-DF2 single point of a molecule in the DFT code, with a search for lower electronic states, 4 runs (4 atoms): 27 to 46 s each on 8 vCPUs (Intel Xeon).", "RPBE single point of a molecule in the DFT code, with a search for lower electronic states, 4 runs (4 atoms): 15 to 30 s each on 8 vCPUs (Intel Xeon).", "HSE06-D3(BJ) single point of a molecule in the DFT code, with a search for lower electronic states, 4 runs (4 atoms): 26 to 46 s each on 8 vCPUs (AMD EPYC 9755, Intel Xeon).", "ωB97M-V single point of a molecule in the DFT code, with a search for lower electronic states, 4 runs (4 atoms): 54 to 146 s each on 8 vCPUs (AMD EPYC, AMD EPYC 9755, Intel Xeon).", "rev-vdW-DF2 single point, with a search for lower electronic states, 3 runs (132 atoms): 56 to 74 s each on 16 vCPUs (AMD EPYC).", "RPBE single point, with a search for lower electronic states, 3 runs (132 atoms): 46 to 64 s each on 16 vCPUs (AMD EPYC).", "HSE06-D3(BJ) single point, with a search for lower electronic states, 2 runs (132 atoms): 24 to 28 s each on one H200.", "ωB97M-V single point, with a search for lower electronic states, 2 runs (132 atoms): 51 to 54 s each on one H200.", "rev-vdW-DF2 single points on 4 structures in the DFT code, with a search for lower electronic states (136 atoms): 306 s on 16 vCPUs (AMD EPYC).", "RPBE single points on 4 structures in the DFT code, with a search for lower electronic states (136 atoms): 223 s on 16 vCPUs (AMD EPYC).", "HSE06-D3(BJ) single points on 4 structures in the DFT code, with a search for lower electronic states (136 atoms): 86 s on one H100.", "ωB97M-V single points on 4 structures in the DFT code, with a search for lower electronic states (136 atoms): 250 s on one H100.", "r²SCAN+rVV10 force constants by finite differences in the DFT code, 5 runs (132 to 136 atoms): 227 to 843 s each on 16 vCPUs (AMD EPYC, Intel Xeon, Intel Xeon 6975P-C).", "r²SCAN+rVV10 force constants by finite differences in the DFT code, 2 runs (4 atoms): 132 to 139 s each on 8 vCPUs (AMD EPYC 9755, Intel Xeon).", "search for bound states with the learned potential PET-MAD and D3(BJ) (136 atoms): 413 s on 16 vCPUs (Intel Xeon).", "search for low forms with the learned potential PET-MAD and D3(BJ) (132 atoms): 1,632 s on 16 vCPUs (AMD EPYC).", "HSE06-D3(BJ) single point, with a search for lower electronic states (132 atoms): 23 s on one H100.", "ωB97M-V single point, with a search for lower electronic states (132 atoms): 61 s on one H100.", "r²SCAN+rVV10 relaxation of a molecule in the DFT code, with the learned potential OrbMol-v2 choosing the steps, 2 runs (4 atoms): 22 to 41 s each on 16 vCPUs (AMD EPYC, Intel Xeon)."]}